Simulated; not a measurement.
{"formula": "Mo3C2", "space_group": "R-3c", "property": "optical response and colour of a metal", "method": {"name": "r²SCAN", "program": "dft", "known_error": "In our tests on 21 metals, its reflectance near 633 nm missed the measured one by 4 percentage points in the median, but by 19 to 28 in copper, TiN and AuAl₂, and in an earlier test by 38 in VN."}, "notes": ["The spectrum is that of independent particles, without local fields or spin–orbit coupling. The free electrons' damping isn't calculated, but taken as 0.1 eV. The transitions between bands are smeared by 0.1 eV, and their lifetimes, which would smooth peaks and dips, are left out.", "A reflectance is a flat surface's at normal incidence, and the colour is that of its mirror reflection in daylight. They and ε are means over polarisations. The film is free-standing and has that mean ε, and the sunlight is AM1.5G. The sphere is far smaller than the wavelength, and a value for a range is a mean over photon energy.", "The lowest plasmon is taken as the first energy at which ε₁ rises through zero with an ε₂ under 2, or under 5 if that zero is sharp."], "structure": {"cell": {"a": 5.161, "c": 15.201}, "sites": [["Mo", "18e", 0.3226, 0, 0.25], ["C", "12c", 0, 0, 0.1595]], "relaxed_in": "r²SCAN", "starting_structure": "a calculated one from the Alexandria database"}, "values": {"unscreened_plasma_energy_of_free_electrons_eV": 4.61, "least_unscreened_plasma_energy_over_polarisations_eV": 4.55, "polarisation_of_plasmon_and_onset": "none, as they are those of the mean ε", "lowest_plasmon_eV": null, "interband_onset_eV": null, "reflectance_percent": {"450 nm": 55, "550 nm": 59, "633 nm": 60, "650 nm": 60}, "permittivity_at_633_nm": {"ε1": -2.0, "ε2": 28}, "interband_ε2": {"0.5 eV": 70, "0.75 eV": 51, "1 eV": 47, "1.25 eV": 42, "1.5 eV": 34, "2 eV": 27, "3 eV": 16, "5 eV": 12}, "plasmonic_quality_−ε1/ε2_at_633_nm": 0.07, "colour_CIELAB": {"L*": 81, "a*": -1, "b*": 3, "C*": 3}, "sunlight_absorbed_by_an_opaque_piece_percent": 37, "daylight_through_a_10_nm_film_percent": 17, "width_of_hyperbolic_range_eV": 0.0, "absorption_of_a_small_sphere_in_water_um2_per_um3": {"400 to 700 nm": 13, "700 to 1350 nm": 3.9}, "mean_interband_ε2_from_800_to_2500_nm": 46}, "ground_state": {"method": "r²SCAN", "program": "dft", "energy_above_hull_meV_per_atom": 75, "magnetic_order": "none"}, "notes_on_the_results": {"notes": ["The free electrons' plasma energy is 4.61 eV (4.6 across c and 4.5 along c). The mean ε₁ first rises through zero at 3.56 eV, but with an ε₂ of 12 that is too damped to count as a plasmon. The mean ε has no plasmon up to 24 eV.", "The mean ε₂ of the transitions between bands is already over 1 at 0.3 eV, the lowest energy that is looked at, so no onset is given.", "At 633 nm, by axis, ε is −3.2 + 29i across c and 0.58 + 28i along c. Depending on the polarisation, it reflects 61% across c and 59% along c, a contrast of 3 points by the unrounded values.", "The absorption of a small sphere of it in water has no strong, clear peak between 0.5 and 5 eV, but rises to 39 μm² per μm³ by 5 eV. The sphere's plasmon needs ε₁ near −3.5 and a small ε₂.", "From 5.17 eV to 5.94 eV, ε₁ is negative for one polarisation and positive for another, and that is the widest of several such stretches. But to count as hyperbolic it has to be larger in size than ε₂ in both, and no such range is 0.05 eV wide. Within that stretch it comes nearest at 5.76 eV, where ε is −2.4 + 11i across c and 2.5 + 13i along c."]}, "run_times": {"this_property": ["r²SCAN single point with independent-particle optics (10 atoms, 675 k-points, 69 empty bands): 25 min on 4 vCPUs (AMD EPYC)."]}}